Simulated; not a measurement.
{"formula": "RbCaUCl6", "space_group": "P-31c", "property": "magnetic ground state among collinear orders", "method": {"name": "r²SCAN+U (U = 1 eV on uranium)", "program": "dft", "known_error": "On oxides and halides of Ce and uranium we have tested it on only two measured magnets, which are too few to give its error."}, "notes": ["The moments are spins alone, and a site's is that within a sphere whose radius is about 0.4 of its atom's shortest bond.", "The values with spin–orbit coupling rest on a further run, with no atom moved and the spins started along c. All the others leave it out. A small change in an actinide's spin doesn't show that the coupling matters little.", "The moments on uranium are the spins alone, without the orbital moment, which opposes the spin and is usually as large or larger. The real moments on uranium, and their order, may be quite different, or they may vanish.", "In our tests on UO₂, CeO₂ and CeF₃, the gap in r²SCAN+U was about 1 to 3 eV too narrow (against the measured gaps in Chen and Kaltsoyannis, J. Phys. Chem. C 126, 11426, 2022; Lukens et al., Chemical Science, 2023; and Itoh et al., Journal of Luminescence, 2009).", "With spin–orbit coupling a gap in r²SCAN+U is usually too narrow, so it needn't be nearer the real one than the gap without."], "caution": "Some of these results are doubtful; see the notes after them.", "structure": {"cell": {"a": 7.257, "c": 13.885}, "sites": [["Rb", "2b", 0, 0, 0], ["Ca", "2c", "1/3", "2/3", 0.25], ["U", "2d", "2/3", "1/3", 0.25], ["Cl", "12i", 0.0037, 0.374, 0.1391]], "relaxed_in": "r²SCAN+U (U = 1 eV on uranium)", "starting_structure": "a calculated one from the Alexandria database"}, "values": {"magnetic_order": "ferromagnetic", "kind_of_order_is_decided_in_this_method": false, "net_moment_μB_per_formula_unit": 3.0, "magnetisation_T": 0.11, "site_moments_μB": {"U": 2.72}, "with_spin_orbit": {"sizes_of_spin_moments_μB": {"U": 2.61}, "net_spin_moment_μB_per_formula_unit": 2.9}, "without_it_on_the_same_k_points": {"sizes_of_spin_moments_μB": {"U": 2.72}, "net_spin_moment_μB_per_formula_unit": 3.0}, "list_of_orders": [{"order": "parallel spins", "energy_meV_per_magnetic_atom": 0}, {"order": "spins opposed in none of the U–U pairs at 7.26 Å and half at 8.11 Å", "energy_meV_per_magnetic_atom": 0.0}, {"order": "spins opposed in none of the U–U pairs at 7.26 Å and all at 8.11 Å", "energy_meV_per_magnetic_atom": 0.0}, {"order": "spins opposed in 2/3 of the U–U pairs at 7.26 Å and 2/3 at 8.11 Å", "energy_meV_per_magnetic_atom": 0.1}]}, "ground_state": {"method": "r²SCAN+U", "program": "dft", "energy_above_hull_meV_per_atom": 34}, "notes_on_the_results": {"notes": ["By their coarse meshes of k-points, the list's energies can be several meV off.", "The magnetic order is undecided, since the lowest states are too close to rank with confidence. One of them has opposed spins and no net moment, and the values are for another. The spins lie 7.3 Å or more apart and hardly couple, so they would be paramagnetic at all but the lowest temperatures.", "This is the lowest state found from seven collinear starts. The list's distances and energies, per U, are from rougher runs with fewer k-points, on the structure relaxed from parallel spins. With the full k-points, and relaxed only where that promised a gain, the best other state (spins opposed in none of the pairs at 7.26 Å and all at 8.11 Å) lies within 0.1 meV per U of it. The list leaves out further states, from +0.1 up.", "The electrons with a U may settle in several states, and this is the lowest that a search found in this cell. A run that starts from free atoms' orbitals, with high parallel spins, ends instead in a metal. That lies 85 meV per atom above the lowest state that a search of the orbitals finds, with both on a starting guess that a learned potential had relaxed and DFT hadn't."]}}